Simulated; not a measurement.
{"formula": "AlAsSe3", "space_group": "C2/m", "property": "dielectric response", "method": {"name": "r²SCAN perturbation theory for the field, and r²SCAN+rVV10 finite displacements for the vibrations, at 0 K", "program": "dft", "known_error": "In our tests against measurements, in r²SCAN, electronic permittivities of main-group and closed-shell compounds were typically 4% too high (65 crystals), and static ones under 20 were 4% off (85, mostly measured at room temperature)."}, "notes": ["In our tests on crystals that have gaps under 1.5 eV and no Pb or Bi, the electronic permittivity was up to 40% off.", "The indices and the reflectance, at normal incidence, hold well below the gap and above the vibrations, and the polarisability is by Clausius and Mossotti's relation. A single permittivity is a mean over directions, and the single index and the reflectance follow from the mean electronic permittivity. The principal indices are listed lowest first, and the birefringence is their spread.", "Tensors have x along a and y in the plane of a and b, and a Born tensor is that of the atom at its site's listed position, with a row for each direction of the field. An element's sites are numbered in the structure's order.", "The listed frequencies are harmonic, at Γ and transverse, with each degenerate set given once. Stability away from Γ wasn't calculated."], "caution": "Some of these results are doubtful; see the notes after them.", "structure": {"cell": {"a": 17.169, "b": 3.52, "c": 10.096, "beta": 119.74}, "sites": [["Al", "4i", 0.1634, 0, 0.4056], ["As", "4i", 0.4473, 0, 0.2508], ["Se", "4i", 0.1409, 0, 0.9237], ["Se", "4i", 0.3017, 0, 0.3954], ["Se", "4i", 0.4249, 0, 0.7931]], "relaxed_in": "r²SCAN+rVV10", "starting_structure": "a calculated one from the Alexandria database"}, "values": {"static_permittivity": 8.73, "electronic_permittivity": 6.41, "ionic_permittivity": 2.32, "refractive_index": 2.53, "principal_refractive_indices": [2.183, 2.639, 2.736], "birefringence": 0.554, "reflectance_below_the_gap": 0.188, "electronic_polarisability_Å3_per_formula_unit": 20.3, "static_permittivity_tensor": [[9.13, 0, 1.97], [0, 10.8, 0], [1.97, 0, 6.23]], "electronic_permittivity_tensor": [[6.47, 0, 0.92], [0, 7.49, 0], [0.92, 0, 5.25]], "born_charges_e": [{"site": "Al", "mean": 2.5, "tensor": [[1.63, 0, 1.62], [0, 3.47, 0], [0.55, 0, 2.39]]}, {"site": "As", "mean": 1.5, "tensor": [[2.3, 0, 0], [0, 1.76, 0], [0.33, 0, 0.43]]}, {"site": "Se1", "mean": -0.78, "tensor": [[-0.16, 0, -0.38], [0, -1.74, 0], [-0.11, 0, -0.45]]}, {"site": "Se2", "mean": -1.81, "tensor": [[-1.85, 0, -0.56], [0, -2.07, 0], [-0.13, 0, -1.5]]}, {"site": "Se3", "mean": -1.41, "tensor": [[-1.91, 0, -0.68], [0, -1.43, 0], [-0.64, 0, -0.88]]}], "infrared_active_frequencies_cm-1": [41, 52, 92, 97, 104, 190, 224, 228, 273, 298, 334, 397], "permittivity_that_each_adds": [0.02, 0.01, 0.22, 0.02, 0.05, 0.01, 0.23, 0.47, 0.85, 0.06, 0.32, 0.07], "other_optical_frequencies_cm-1": [40, 42, 44, 72, 77, 105, 116, 165, 206, 224, 232, 278, 281, 297, 389], "highest_polar_longitudinal_frequency_cm-1": 407}, "ground_state": {"method": "r²SCAN+rVV10", "program": "dft", "energy_above_hull_meV_per_atom": 82, "magnetic_order": "none"}, "notes_on_the_results": {"notes": ["The least direct gap is only 1.03 eV in r²SCAN+rVV10, whose gaps are usually too narrow, so the electronic permittivity and the figures that grow with it may be too large. In our tests r²SCAN's ε∞ was 7% above measurement in GaAs, but 29% in Cu₂O, whose band edge has d states.", "Of the 2.32 that the ions add to the mean permittivity, 0.85 comes from the vibration at 273 cm⁻¹ (kinetic energy 84% Al and 16% Se), 0.47 from that at 228 cm⁻¹ (51% Se and 44% As) and 0.32 from that at 334 cm⁻¹ (77% Al and 16% Se). The lowest vibration that adds 0.1 or more is at 92 cm⁻¹ (78% Se and 14% As), and adds 0.22. The polar vibrations' mean frequency, weighted by what each adds and taken over inverse squares, is 193 cm⁻¹. That leaves out those under 92 cm⁻¹, which together add only 0.03.", "The lowest optical vibration's kinetic energy is 67% Se and 29% As, and the highest one's 80% Al and 19% Se.", "The structure's symmetry forbids piezoelectricity.", "The remaining notes are on the crystal's structure and ground state.", "At its size, the gap in r²SCAN+rVV10 is typically 20 to 40% too narrow, by our tests, and can be under half the real one."]}, "run_times": {"this_property": ["r²SCAN+rVV10 finite-difference Γ-point phonons with their ground state (10 atoms, 81 k-points): 3.0 min on 16 vCPUs (Intel Xeon).", "r²SCAN DFPT permittivity and Born charges with their ground state (10 atoms, 81 k-points, 648-point k-mesh for the density and further k-points of its own for the field's response): 2.8 min on 16 vCPUs (AMD EPYC).", "Together these used 94 vCPU-minutes."]}}